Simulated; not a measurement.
{"guest": "O", "face": "RuAl(100)", "about": "O in place of Ru, from the face inwards. That bears on whether it gathers at the face of a growing film of RuAl, or is buried in it. The face was cut from the crystal with a = 2.99 Å, with Al outermost.", "method": "Plane-wave PAW DFT in VASP 6.6.1, with its usual datasets at 450 eV. rev-vdW-DF2 made the structures, from the proposals of the learned potential PET-MAD. RPBE, BEEF-vdW and r²SCAN+rVV10 are single points on those, with all lengths scaled to each one's own lattice. The face is an ideal one, in a small cell with no other defect, and energies are electronic unless they say otherwise. The slab is Al40Ru32, 11.8 Å thick with its lowest 24 atoms held, in a cell of 0.72 nm² by 25.5 Å. Its k-mesh is 3×3 for structures and 4×4 shifted for energies, which are extrapolated from a Gaussian smearing of 0.2 eV, and have a dipole correction. The slab's runs have no spin, and each state was tested for a magnet from one start in rev-vdW-DF2. Against rev-vdW-DF2's, lengths are +1.0% in RPBE, +0.6% in BEEF-vdW, -0.4% in r²SCAN+rVV10. The guest is counted from H2O less H2, in the gas, and the atom that it replaces from solid Ru, which needn't be in equilibrium with this compound.", "search": "One Ru atom was replaced in each of 2 of its planes. At each site, PET-MAD relaxed 32 starts up to 1.5 Å off the site, and DFT the lowest one or two that stayed within 2.4 Å of it and left the other atoms on theirs. Any structure in which whole planes of the film had slid was set aside, even if lower, since these values are for the unfaulted film. The guest may be lower between the atoms, on top of the face, or where a neighbour has filled the site, none of which is sought here, and nor is any barrier.", "known_errors": ["Our check against measurements, mostly quoted ones, had only lone atoms in pure metals, with no halogen and only two on a lattice site. It added the interstitials' zero-point energies. For the deepest H's energy against the enthalpy of solution in the bulk, in 14 cases (H), rev-vdW-DF2 was off by a mean 0.11 eV (24% of their mean size), and by 21% in the changes between them, which met our mark. The first figure is 42% in RPBE, 52% in BEEF-vdW and 23% in r²SCAN+rVV10. For the face's state against the deepest, beside the enthalpy of segregation, in 15 cases (C, S, Si and H), rev-vdW-DF2 was off by a mean 0.29 eV (23% of their mean size), and by 56% in the changes between them, which missed our mark. The first figure is 25% in RPBE, 25% in BEEF-vdW and 30% in r²SCAN+rVV10. Those on a lattice site were off by 0.70 eV (50%) and 0.75 eV (79%), against measurements that we had marked beforehand as weak.", "In random samples, the differences between a case's states and tops moved by a mean 0.01 eV (1% of their mean size) and at most 0.10 eV, in 174 cases, with two more k-points each way in rev-vdW-DF2. Lone atoms' formation energies then moved by a mean 0.01 eV (1% of their mean size) and at most 0.14 eV, in 171 cases. The Bader charges' grid wasn't tested.", "Our DFT code, a second code with its own datasets, differed on the energies between states and tops by a mean 0.02 eV (1% of their mean size) and at most 0.14 eV, in 122 cases, and in r²SCAN+rVV10 by a mean 0.02 eV (1% of their mean size) and at most 0.15 eV, in 122 cases. It didn't repeat the formation energies.", "On lattice sites, a larger slab moved those differences in rev-vdW-DF2 by a mean 0.11 eV (13% of their mean size) and at most 0.53 eV, in 18 cases, and the formation energies by a mean 0.09 eV (5% of their mean size) and at most 0.59 eV, in 20 cases.", "Between the atoms, a larger slab moved those differences in rev-vdW-DF2 by a mean 0.08 eV (4% of their mean size) and at most 0.37 eV, in 9 cases, and the formation energies by a mean 0.05 eV (4% of their mean size) and at most 0.20 eV, in 9 cases.", "With three times the starts, on the same potential, 1 of 119 states and 1 of 15 tops were new or over 0.05 eV lower."], "sites": [{"site_under_the_outermost_atoms_Å": 1.3, "the_guest_lies": "beside or over the vacancy, rather than in it", "formation_energy_eV": {"rev-vdW-DF2": -0.41, "RPBE": 0.07, "BEEF-vdW": -0.15, "r²SCAN+rVV10": -0.13, "range": "0.48 eV, 253% of their mean size", "signs": "differ"}, "energy_over_that_at_4.3_Å_eV": {"rev-vdW-DF2": -2.47, "RPBE": -2.53, "BEEF-vdW": -2.54, "r²SCAN+rVV10": -2.46, "range": "0.08 eV, 3% of their mean size", "signs": "agree"}, "in_rev-vdW-DF2": {"move_off_the_site_Å": 2.05, "height_over_the_clean_face's_outermost_atoms_Å": 0.75, "nearest_neighbours_Å": {"Al": [1.85, 1.95, 1.95]}, "bader_charge_e": -1.73, "largest_move_of_a_film_atom_Å": 0.41, "it_and_its_neighbours_Å": "O 0.00 0.00 0.75; Al 0.00 -1.66 -0.06; Al 1.72 0.38 -0.09; Al -1.72 0.38 -0.09"}}, {"site_under_the_outermost_atoms_Å": 4.3, "the_guest_lies": "beside or over the vacancy, rather than in it", "formation_energy_eV": {"rev-vdW-DF2": 2.06, "RPBE": 2.6, "BEEF-vdW": 2.39, "r²SCAN+rVV10": 2.33, "range": "0.54 eV, 23% of their mean size", "signs": "agree"}, "in_rev-vdW-DF2": {"move_off_the_site_Å": 1.12, "height_over_the_clean_face's_outermost_atoms_Å": -5.11, "nearest_neighbours_Å": {"Al": [1.86, 1.86]}, "bader_charge_e": -1.42, "largest_move_of_a_film_atom_Å": 0.08, "it_and_its_neighbours_Å": "O 0.00 0.00 -5.11; Al -0.60 1.62 -5.79; Al 1.62 -0.61 -5.79"}}], "run_times": ["rev-vdW-DF2 single points on a crystal at several volumes in VASP, 2 runs (2 atoms): 370 to 379 s each on 16 vCPUs (AMD EPYC).", "RPBE single points on a crystal at several volumes in VASP, 2 runs (2 atoms): 29 to 45 s each on 16 vCPUs (AMD EPYC).", "BEEF-vdW single points on a crystal at several volumes in VASP, 2 runs (2 atoms): 378 to 384 s each on 16 vCPUs (AMD EPYC).", "r²SCAN+rVV10 single points on a crystal at several volumes in VASP, 2 runs (2 atoms): 96 to 132 s each on 16 vCPUs (AMD EPYC).", "a search with the learned potential PET-MAD, 3 runs (72 atoms): 42 to 72 s each on 16 vCPUs (AMD EPYC, Intel Xeon).", "rev-vdW-DF2 relaxation of a slab in VASP, with the learned potential PET-MAD choosing the steps, 6 runs (72 atoms): 885 to 2,445 s each on 16 vCPUs (AMD EPYC, Intel Xeon).", "rev-vdW-DF2 single point on a slab in VASP, with Bader's charges by critic2, 5 runs (72 atoms): 715 to 3,163 s each on 16 vCPUs (AMD EPYC).", "RPBE, BEEF-vdW and r²SCAN+rVV10 single points on a slab in VASP, 3 runs (72 atoms): 2,734 to 3,816 s each on 16 vCPUs (AMD EPYC, Intel Xeon).", "rev-vdW-DF2 test for spin in VASP, 3 runs (72 atoms): 1,368 to 2,927 s each on 16 vCPUs (AMD EPYC, Intel Xeon).", "rev-vdW-DF2 relaxation of a molecule, and its single points in four functionals, in VASP, 2 runs (2 to 3 atoms): 132 to 209 s each on 16 vCPUs (AMD EPYC)."]}